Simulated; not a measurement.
{"formula": "GaP", "space_group": "F-43m", "property": "the elastic constants, and the bulk, shear and Young's moduli", "method": {"name": "small strains, starting from the crystal as relaxed in LDA", "program": "our DFT code", "run_in": "LDA", "as_run": ["Our DFT code strained the relaxed crystal, in LDA."], "in_general": "The cell is strained slightly along each independent direction, its atoms are relaxed, and the elastic constants are read from the stresses, in the ground state's own method and magnetic order. The moduli are Hill's means for a dense polycrystal at 0 K. They say how a perfect crystal gives at first, and nothing of when it yields or breaks. Our DFT code, VASP or ABINIT gives the forces and stresses, and our own scripts fit the constants to them. Outside our DFT code they also relax the atoms, and they correct VASP's stress for its cutoff."}, "notes": ["Our DFT code strained the relaxed crystal, in LDA."], "values": {"bulk_modulus_in_GPa": 90, "shear_modulus_in_GPa": 56, "Young's_modulus_in_GPa": 139}, "structure": {"cell": {"a": 5.391}, "sites": [["Ga", "4a", 0, 0, 0], ["P", "4c", 0.25, 0.25, 0.25]], "relaxed_in": "LDA", "starting_structure": "a measured one from the Crystallography Open Database"}, "notes_on_the_results": {"notes": ["Elastic constants in GPa (atoms relaxed under strains of about 1%): C₁₁ = 142, C₁₂ = 63.9, C₄₄ = 71.1.", "A polycrystal, by Hill's mean: bulk modulus 90.0 GPa, shear modulus 56.0 GPa, Young's modulus 139 GPa, Poisson's ratio 0.24."]}, "run_times": {"this_calculation": ["Our DFT code, LDA relaxation in a fixed cell for the elastic constants, 2 runs (2 atoms, 432 k-points, 3 steps): 3 s each on 4 vCPUs (Intel Xeon)."]}}